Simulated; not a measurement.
{"series": "Exchange of Cp in VCp2 with a co-reactant, in the gas", "what_changes": "the co-reactant", "about": "These values are gathered from the members' own records, and the series may have further members that aren't given here. A pair of members is compared in the methods that have both. The methods disagree on it if two put it in opposite orders, each by more than any stated margin, and it's otherwise too close to tell if one is within that margin. Signs are counted likewise. A percentage is null where the mean size is within the margin. Agreement between methods doesn't show that they're right.", "quantities": [{"quantity": "the reaction's enthalpy at 298 K, in kJ/mol", "methods_and_checks": ["Single points, in Gaussian bases, on PBE0-D3(BJ) structures, with shared vibrational and spin–orbit terms. CCSD(T) is in a triple-zeta basis, with MP2's correction to quadruple zeta. A member may never have been made. The check that follows covers only the members that are marked as within it. On 30 measured exchange enthalpies (nearly all the mean, per ligand, of replacing all of a centre's halides, methyls or hydrides with HF or water), ωB97M-V is off by a mean of 5 kJ/mol (11%), and passes the marks that were set beforehand."], "members": [{"member": "HF, which leaves F on the centre and gives H–Cp", "ωB97M-V": 75.2, "PBE0-D3(BJ)": 76.0, "r²SCAN-D4": 69.4, "ωB97M(2)": 85.5, "CCSD(T)": 84.7}, {"member": "NH3, which leaves NH2 on the centre and gives H–Cp", "ωB97M-V": 191.8, "PBE0-D3(BJ)": 190.2, "r²SCAN-D4": 189.0, "ωB97M(2)": 201.3, "CCSD(T)": 192.2}, {"member": "H2O, which leaves OH on the centre and gives H–Cp", "ωB97M-V": 118.7, "PBE0-D3(BJ)": 119.1, "r²SCAN-D4": 114.0, "ωB97M(2)": 126.3, "CCSD(T)": 122.1}], "agreement": {"margin": 4.0, "all methods": {"on_each_member's_sign": {"agree": 3, "disagree": 0}, "on_each_pair's_order": {"agree": 3, "disagree": 0}}, "PBE0-D3(BJ) against ωB97M-V": {"on_each_member's_sign": {"agree": 3, "disagree": 0}, "on_each_pair's_order": {"agree": 3, "disagree": 0}, "mean_difference": -0.133, "mean_absolute_difference_as_percent_of_the_mean_size": 0.7, "mean_absolute_difference_in_changes_between_members_as_percent_of_their_mean_size": 2.1}, "r²SCAN-D4 against ωB97M-V": {"on_each_member's_sign": {"agree": 3, "disagree": 0}, "on_each_pair's_order": {"agree": 3, "disagree": 0}, "mean_difference": -4.43, "mean_absolute_difference_as_percent_of_the_mean_size": 3.4, "mean_absolute_difference_in_changes_between_members_as_percent_of_their_mean_size": 2.6}, "ωB97M(2) against ωB97M-V": {"on_each_member's_sign": {"agree": 3, "disagree": 0}, "on_each_pair's_order": {"agree": 3, "disagree": 0}, "mean_difference": 9.13, "mean_absolute_difference_as_percent_of_the_mean_size": 7.1, "mean_absolute_difference_in_changes_between_members_as_percent_of_their_mean_size": 2.3}, "CCSD(T) against ωB97M-V": {"on_each_member's_sign": {"agree": 3, "disagree": 0}, "on_each_pair's_order": {"agree": 3, "disagree": 0}, "mean_difference": 4.43, "mean_absolute_difference_as_percent_of_the_mean_size": 3.4, "mean_absolute_difference_in_changes_between_members_as_percent_of_their_mean_size": 7.8}}}, {"quantity": "the saddle point's enthalpy over the separate reactants at 298 K, in kJ/mol", "methods_and_checks": ["Single points, in Gaussian bases, on PBE0-D3(BJ) structures, with shared vibrational and spin–orbit terms. CCSD(T) is in a triple-zeta basis, with MP2's correction to quadruple zeta. A member may never have been made. The check that follows covers only the members that are marked as within it. A check on 9 measured activation energies (of β-hydride elimination from alkyls of B, Al and Ga, and of the decay of SiH4, Si2H6 and GeH4) missed its marks, as only 5 gave a saddle in PBE0. With ωB97M-V added for such saddles, 9 of the same cases give one, and ωB97M-V is off by a mean of 10 kJ/mol (6.3%), and most on Si2H6, whose saddle lies under its products. Its changes between like molecules are 83% off, and too few are clear for a verdict. Any complex of the two reactants isn't calculated here. Where a Lewis acid meets a base such as NH3 or H2O, the barrier from their complex can be higher by 100 kJ/mol or more."], "members": [{"member": "HF, which leaves F on the centre and gives H–Cp", "note": "In enthalpy the saddle lies below the separate products, so parting those takes more than this barrier.", "ωB97M-V": 66.0, "PBE0-D3(BJ)": 59.6, "r²SCAN-D4": 44.2, "ωB97M(2)": 77.7, "CCSD(T)": 80.3}, {"member": "NH3, which leaves NH2 on the centre and gives H–Cp", "note": "In enthalpy the saddle lies below the separate products, so parting those takes more than this barrier.", "ωB97M-V": 165.7, "PBE0-D3(BJ)": 150.6, "r²SCAN-D4": 134.7, "ωB97M(2)": 170.2, "CCSD(T)": 165.6}, {"member": "H2O, which leaves OH on the centre and gives H–Cp", "note": "In enthalpy the saddle lies below the separate products, so parting those takes more than this barrier.", "ωB97M-V": 111.9, "PBE0-D3(BJ)": 102.5, "r²SCAN-D4": 88.0, "ωB97M(2)": 120.4, "CCSD(T)": 118.2}], "agreement": {"margin": 4.0, "all methods": {"on_each_member's_sign": {"agree": 3, "disagree": 0}, "on_each_pair's_order": {"agree": 3, "disagree": 0}}, "PBE0-D3(BJ) against ωB97M-V": {"on_each_member's_sign": {"agree": 3, "disagree": 0}, "on_each_pair's_order": {"agree": 3, "disagree": 0}, "mean_difference": -10.3, "mean_absolute_difference_as_percent_of_the_mean_size": 9.0, "mean_absolute_difference_in_changes_between_members_as_percent_of_their_mean_size": 8.7}, "r²SCAN-D4 against ωB97M-V": {"on_each_member's_sign": {"agree": 3, "disagree": 0}, "on_each_pair's_order": {"agree": 3, "disagree": 0}, "mean_difference": -25.6, "mean_absolute_difference_as_percent_of_the_mean_size": 22.3, "mean_absolute_difference_in_changes_between_members_as_percent_of_their_mean_size": 9.2}, "ωB97M(2) against ωB97M-V": {"on_each_member's_sign": {"agree": 3, "disagree": 0}, "on_each_pair's_order": {"agree": 3, "disagree": 0}, "mean_difference": 8.23, "mean_absolute_difference_as_percent_of_the_mean_size": 7.2, "mean_absolute_difference_in_changes_between_members_as_percent_of_their_mean_size": 7.2}, "CCSD(T) against ωB97M-V": {"on_each_member's_sign": {"agree": 3, "disagree": 0}, "on_each_pair's_order": {"agree": 3, "disagree": 0}, "mean_difference": 6.83, "mean_absolute_difference_as_percent_of_the_mean_size": 6.0, "mean_absolute_difference_in_changes_between_members_as_percent_of_their_mean_size": 14.4}}}]}